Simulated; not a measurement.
{"formula": "AgRuF6", "space_group": "R-3", "property": "dielectric response", "method": {"name": "r²SCAN finite displacements for the vibrations and the Born charges, by forces and Berry phases, and HSE06 perturbation theory for the electronic permittivity, at 0 K, in its magnetic order and averaged over that order's domains", "program": "dft", "known_error": "In our tests of this method on magnetic insulators in which HSE06 gave a value, most of them with a U, the electronic permittivity was typically 5% from the measured one (12 crystals, whose mean errors reached 10%), and the static one typically 7% (15, many measured at room temperature, whose mean errors reached 21%), but no tested crystal had a moment on a 4d or 5d metal."}, "notes": ["Perturbation theory here doesn't take r²SCAN with spin, so the electronic permittivity is HSE06's, on the same structure.", "The indices and the reflectance, at normal incidence, hold well below the gap and above the vibrations, and the polarisability is by Clausius and Mossotti's relation. A single permittivity is a mean over directions, and the single index and the reflectance follow from the mean electronic permittivity. The principal indices are listed lowest first, and the birefringence is their spread.", "Tensors have x along a and y in the plane of a and b, and a Born tensor is that of the atom at its site's listed position, with a row for each direction of the field.", "The listed frequencies are harmonic, at Γ and transverse, with each degenerate set given once. Stability away from Γ wasn't calculated.", "The remaining notes are on the crystal's structure and ground state.", "r²SCAN can choose the wrong magnetic order, or give one to a crystal that really has none."], "caution": "Some of these results are doubtful; see the notes after them.", "values": {"static_permittivity": 5.2, "electronic_permittivity": 3.38, "ionic_permittivity": 1.82, "refractive_index": 1.84, "principal_refractive_indices": [1.808, 1.808, 1.897], "birefringence": 0.089, "reflectance_below_the_gap": 0.087, "electronic_polarisability_Å3_per_formula_unit": 12.4, "static_permittivity_tensor": [[4.98, 0, 0], [0, 4.98, 0], [0, 0, 5.62]], "electronic_permittivity_tensor": [[3.27, 0, 0], [0, 3.27, 0], [0, 0, 3.6]], "born_charges_e": [{"site": "Ag", "mean": 1.11, "tensor": [[1.07, 0.06, 0], [-0.06, 1.07, 0], [0, 0, 1.18]]}, {"site": "Ru", "mean": 5.25, "tensor": [[5.19, -0.31, 0], [0.31, 5.19, 0], [0, 0, 5.38]]}, {"site": "F", "mean": -1.06, "tensor": [[-0.91, 0.52, -0.51], [0.44, -1.18, 0.68], [-0.48, 0.64, -1.09]]}], "infrared_active_frequencies_cm-1": [101, 104, 196, 247, 266, 293, 606, 624], "permittivity_that_each_adds": [0.36, 0.27, 0.03, 0.03, 0.09, 0.19, 0.56, 0.29], "other_optical_frequencies_cm-1": [84, 138, 255, 256, 551, 608], "highest_polar_longitudinal_frequency_cm-1": 696}, "structure": {"cell": {"a": 5.192, "c": 15.069}, "sites": [["Ag", "3a", 0, 0, 0], ["Ru", "3b", 0, 0, 0.5], ["F", "18f", 0.0174, 0.3022, 0.4274]], "relaxed_in": "r²SCAN", "starting_structure": "a calculated one from the Alexandria database"}, "ground_state": {"method": "r²SCAN", "program": "dft", "energy_above_hull_meV_per_atom": 0, "magnetic_order": "antiferromagnetic"}, "notes_on_the_results": {"notes": ["Of the 1.82 that the ions add to the mean permittivity, 0.56 comes from the vibration at 606 cm⁻¹ (kinetic energy 72% F and 28% Ru), 0.36 from that at 101 cm⁻¹ (62% Ag, 23% F and 15% Ru) and 0.29 from that at 624 cm⁻¹ (71% F and 29% Ru). The polar vibrations' mean frequency, weighted by what each adds and taken over inverse squares, is 164 cm⁻¹.", "The lowest optical vibration's kinetic energy is 100% F, and the highest one's 71% F and 29% Ru.", "Where the gap without exact exchange is narrow or closed, as it is here, HSE06's electronic permittivity can be far off.", "The structure's symmetry forbids piezoelectricity.", "For comparison, the crystal was relaxed again and calculated wholly in PBEsol, with a U of 3.5 eV on Ru. Its volume there is 3.8% larger. Its gap on the k-mesh is then 0.87 eV. That gives a mean electronic permittivity of 5.76 and a static one of 7.56, with the lowest vibration at 75 cm⁻¹. That relaxation, and any run in PBEsol with phonons or Berry phases, count in this record's times, but not in its values.", "The remaining notes are on the crystal's structure and ground state.", "Without a U, the gap in r²SCAN of a compound with moments on an open d shell can be several times too narrow.", "The ground state leaves out spin–orbit coupling, which is strong on Ru, and can change or remove the moments, and with them the order and any gap."]}, "run_times": {"this_property": ["r²SCAN finite-difference Γ-point phonons with their ground state (16 atoms, 108 k-points, spin-polarised): 14 min on 16 vCPUs (Intel Xeon).", "r²SCAN single point with Berry-phase polarisation, 25 runs (16 atoms, 245 k-points, spin-polarised): 25 s to 1.7 min each on 16 vCPUs, summing to 21 min.", "HSE06 single point (16 atoms, 48 k-points, spin-polarised): 61 s on 16 vCPUs (Intel Xeon).", "HSE06 DFPT permittivity and Born charges with their ground state (16 atoms, 48 k-points, further k-points of its own for the field's response, spin-polarised): 11 min on 32 vCPUs (AMD EPYC).", "PBEsol+U single point (16 atoms, 48 k-points, spin-polarised): 21 s on 4 vCPUs (AMD EPYC).", "PBEsol+U single point, 2 runs (16 atoms, spin-polarised): 20 s (168 k-points) and 22 s (192 k-points) on 16 vCPUs (AMD EPYC).", "PBEsol+U relaxation (16 atoms, 90 k-points, spin-polarised, 6 steps): 26 s on 16 vCPUs (AMD EPYC).", "PBEsol+U single point with band energies, 2 runs (16 atoms, 168 k-points, spin-polarised): 19 s (bands at 36 k-points) and 34 s (bands at 274 k-points) on 16 vCPUs (AMD EPYC).", "PBEsol+U DFPT Γ-point phonons, permittivity and Born charges with their ground state (16 atoms, 108 k-points, further k-points of its own for the field's response, spin-polarised): 3.4 min on 16 vCPUs (Intel Xeon).", "Together these used 17 vCPU-hours."]}}